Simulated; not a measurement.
{"formula": "Y4Al4O11", "space_group": "P1", "property": "effective masses", "method": {"name": "r²SCAN without spin–orbit coupling or phonons, as the bare bands' conductivity masses, averaged over each edge's carriers at 300 K", "program": "The DFT code and BoltzTraP2 26.3.1", "known_error": "In our tests against HSE06 with spin–orbit coupling, r²SCAN's mean masses were 8% off for the electrons of 12 semiconductors and 13% off for the holes of nine, which were mostly too light."}, "notes": ["A carrier's mass is the harmonic mean over directions.", "The distance to the next band is the least at one k-point, among the states within 0.1 eV of the edge.", "Coordinates of k are in the reciprocal axes of the conventional cell.", "The remaining notes are on the crystal's structure and ground state.", "The gap in r²SCAN is typically 20 to 30% too narrow, by our tests."], "structure": {"cell": {"a": 5.183, "b": 5.309, "c": 7.375, "alpha": 89.96, "beta": 89.92, "gamma": 89.84}, "sites": [["Y", "1a", 0, 0, 0], ["Y", "1a", 0.0222, 0.1017, 0.5], ["Y", "1a", 0.4956, 0.6001, 0.5039], ["Y", "1a", 0.5221, 0.4998, 0.0019], ["Al", "1a", 0.0102, 0.5513, 0.2509], ["Al", "1a", 0.0111, 0.5493, 0.7503], ["Al", "1a", 0.5112, 0.0492, 0.751], ["Al", "1a", 0.5113, 0.0505, 0.2516], ["O", "1a", 0.0941, 0.5709, 0.0002], ["O", "1a", 0.2194, 0.8424, 0.294], ["O", "1a", 0.2186, 0.8432, 0.707], ["O", "1a", 0.3032, 0.3432, 0.2966], ["O", "1a", 0.4267, 0.0738, 0], ["O", "1a", 0.5908, 0.0321, 0.5018], ["O", "1a", 0.7177, 0.7579, 0.7944], ["O", "1a", 0.7194, 0.7603, 0.2058], ["O", "1a", 0.8018, 0.2588, 0.7934], ["O", "1a", 0.8037, 0.2583, 0.2066], ["O", "1a", 0.9266, 0.531, 0.5004]], "relaxed_in": "r²SCAN", "starting_structure": "a calculated one from the Open Quantum Materials Database"}, "values": {"electron_mass_mₑ": 2.2, "electron_masses_by_direction_mₑ": {"at 36° from the normal to the ac plane": 1.4, "at 29° from the normal to the bc plane": 2.5, "at 42° from c": 4.1}, "electron_density_of_states_mass_mₑ": 2.7, "effective_density_of_conduction_states_at_300_K_per_cm3": 1.1e+20, "conduction_bottom_at": "Γ", "distance_to_the_next_conduction_band_eV": 0.54, "hole_mass_mₑ": 1.2, "hole_masses_by_direction_mₑ": {"at 39° from b": 0.66, "at 39° from the normal to the bc plane": 1.0, "at 2° from the normal to the ab plane": 48}, "hole_density_of_states_mass_mₑ": 2.2, "effective_density_of_valence_states_at_300_K_per_cm3": 8.1e+19, "valence_top_at": "zone-boundary point k = (0.5, 0.5, 0.5)", "distance_to_the_next_valence_band_eV": "over 3"}, "ground_state": {"method": "r²SCAN", "program": "dft", "energy_above_hull_meV_per_atom": 82, "magnetic_order": "none"}, "notes_on_the_results": {"notes": ["Holes, whose edge lies at the zone-boundary point k = (0.5, 0.5, 0.5): 0.66 mₑ at 39° from b, 1.01 at 39° from the normal to the bc plane and 48.1 at 2° from the normal to the ab plane, with a harmonic mean of 1.19. Their density-of-states mass, with all bands and valleys, is 2.19 mₑ. At the edge's own wavevector, the next band lies 3.85 eV lower. Among the states within 0.1 eV of the edge, that vertical distance falls to about 3.58 eV."]}, "run_times": {"this_property": ["r²SCAN single point with band energies, 5 runs (19 atoms, 48 k-points): from 14 s (bands at 122 k-points) to 21 s (bands at 320 k-points) on 16 vCPUs (AMD EPYC), summing to 86 s.", "BoltzTraP2, band interpolation and Boltzmann transport (19 atoms, 3 bands, 655 irreducible k-points): 6 s on 4 vCPUs (Intel Xeon).", "Together these used 23 vCPU-minutes."]}}